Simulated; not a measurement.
{"formula": "Sr2MgAs2", "space_group": "Cmc2_1", "property": "point defect", "of": {"defect": "O on As's site", "site": ["As", "4a", 0, 0.1713, 0.7329]}, "method": {"name": "HSE06 supercell at one k-point, with the atoms held where r²SCAN+rVV10 left them after a search in PBEsol, and corrected for its size", "program": "VASP 6.6.1, with our DFT code for the band gap and the permittivities, and pydefect 0.10.1 for the correction", "known_error": "Twenty donors' levels were 0.13 eV from measured ones on average, but the eight deeper than 0.1 eV were 0.3 off and the worst 1.2."}, "notes": ["Charges from +1 to −3 were calculated, in a supercell of 50 atoms whose images lie 11.6 Å apart. There, at one mean-value k-point, away from Γ, VASP relaxed 22 defect structures with PBEsol, and then, with r²SCAN+rVV10, the best at each charge that the defect held. A relaxation stops, often at its first step in the second functional, once it is predicted to gain under 4 meV more in the first or 8 meV in the second, and that gain is counted. One that runs out of steps may have up to 50 meV left. The size correction (after Kumagai and Oba) uses a static permittivity of 13.5 to 14.2 by axis. Of two sites it is on the one that is lowest at a charge of +1, by 0.55 eV in PBEsol. Its other charges were started only there, and on another site its levels may differ.", "The remaining notes are on the crystal's structure and ground state.", "The gap in r²SCAN+rVV10 is typically 20 to 30% too narrow, by our tests."], "caution": "Some of these results are doubtful; see the notes after them.", "structure": {"cell": {"a": 4.438, "b": 16.758, "c": 7.66}, "sites": [["Sr", "4a", 0, 0.0366, 0], ["Sr", "4a", 0, 0.2037, 0.3339], ["Mg", "4a", 0, 0.405, 0.1493], ["As", "4a", 0, 0.1713, 0.7329], ["As", "4a", 0, 0.44, 0.7966]], "relaxed_in": "r²SCAN+rVV10", "starting_structure": "a calculated one, made by putting other elements into a structure from the Materials Project or the Crystallography Open Database and relaxing it with the learned potential PET-OMat"}, "values": {"host_band_gap_eV": 1.85, "stable_charges": [1, 0, -1], "transition_levels": [{"charges": "+1/0", "above_valence_band_eV": 1.41, "below_conduction_band_eV": 0.43}, {"charges": "0/-1", "above_valence_band_eV": 1.73, "below_conduction_band_eV": 0.12}]}, "ground_state": {"method": "r²SCAN+rVV10", "program": "our DFT code", "energy_above_hull_meV_per_atom": 0, "magnetic_order": "none"}, "notes_on_the_results": {"notes": ["VASP then ran HSE06 on four of the defect's structures and on the perfect cell, with the atoms held. Those are the states that were stable in r²SCAN or might become so, and the hybrid hasn't tested any other charge. The valence-band top is the perfect cell's highest level, moved by r²SCAN's step from its k-point to the true top, and the gap of 1.8 eV is HSE06's by our DFT code.", "As the Fermi level rises through the gap, the defect's charge goes from +1 to 0, then −1. (+1/0) lies 1.41 eV above the valence-band top and 0.43 eV below the conduction-band bottom. (0/−1) lies 1.73 eV above the valence-band top and 0.12 eV below the conduction-band bottom.", "Counting from the valence-band top, the study from r²SCAN+rVV10's energies, in the same gap, has (+1/0) at 1.35 eV; (0/−1) at 1.76 eV.", "At a charge of +1, it has 2 Mg at 2.05 Å and 3 Sr at 2.62 to 2.96 Å, where As had 2 Mg at 2.64 Å and 4 Sr at 3.05 to 3.15 Å (of which 2 Sr are now 4.17 to 4.20 Å away), and lies 1.1 Å off the site. At a charge of 0, with one unpaired electron and 50% of the atoms' spin on one O and three Sr, it has 2 Mg at 2.03 Å and 3 Sr at 2.60 to 2.66 Å, where As had 2 Mg at 2.64 Å and 4 Sr at 3.05 to 3.15 Å (of which 2 Sr are now 4.29 Å away), and lies 1.3 Å off the site. At a charge of −1, it has 4 Sr at 2.37 to 2.45 Å, where As had 2 Mg at 2.64 Å and 4 Sr at 3.05 to 3.15 Å (of which 1 Sr is now 5.34 Å away and 2 Mg are now 3.98 to 4.05 Å away), and lies 2.1 Å off the site.", "At a charge of −1 it has moved so far that it is really an interstitial beside a vacancy. Only the nearest neighbours are listed, so longer bonds may be left out."]}, "run_times": {"this_property": ["Our DFT code, r²SCAN single point, 2 runs (10 atoms): 8 s (45 k-points) and 20 s (160 k-points) on 4 vCPUs (AMD EPYC).", "Our DFT code, r²SCAN single point with band energies, 3 runs (10 atoms): from 11 s (45 k-points, bands at 9 k-points) to 27 s (45 k-points, bands at 62 k-points) on 4 vCPUs (AMD EPYC), summing to 53 s.", "Our DFT code, HSE06 single point with band energies (10 atoms, 45 k-points, bands at 3 k-points): 84 s on 16 vCPUs (AMD EPYC).", "Our DFT code, r²SCAN DFPT Γ-point phonons, permittivity and Born charges with their ground state (10 atoms, 48 k-points, 324-point k-mesh for the density and further k-points of its own for the field's response): 1.7 min on 16 vCPUs (AMD EPYC).", "pydefect, finite-size charge corrections, 26 runs: 2 to 3 s each on 4 vCPUs (AMD EPYC), summing to 62 s.", "Its runs, timed or not, include those on the perfect crystal, and the semilocal search for the defect's structures."]}}